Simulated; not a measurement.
{"formula": "CrMoO4", "space_group": "Cmmm", "property": "magnetocrystalline anisotropy and orbital moments", "method": {"name": "r²SCAN with spin–orbit coupling, by second variation with a local stand-in for r²SCAN's exchange–correlation kernel in the spins' response", "program": "dft", "known_error": "On insulators with first-row d³ or high-spin d⁵ ions in our tests, it missed the measured anisotropy by up to 0.35 meV per magnetic atom."}, "notes": ["The finest k-mesh has 5,488 points, with 48 empty bands and a smearing of 0.1 eV.", "An element's sites are numbered as they come in the structure.", "The remaining notes are on the crystal's structure and ground state.", "The gap in r²SCAN+U may be too narrow, but a U on Mo or W can also open a gap in a crystal that is really a metal.", "r²SCAN+U can choose the wrong magnetic order, or give one to a crystal that really has none."], "caution": "Some of these results are doubtful; see the notes after them.", "values": {"anisotropy_constant_MJ_per_m3": null}, "structure": {"cell": {"a": 6.363, "b": 6.484, "c": 3.079}, "sites": [["Cr", "2a", 0, 0, 0], ["Mo", "2c", 0.5, 0, 0.5], ["O", "4h", 0.1997, 0, 0.5], ["O", "4i", 0, 0.3033, 0]], "relaxed_in": "r²SCAN+U (U = 1 eV on Cr and 2.7 eV on Mo)", "starting_structure": "a calculated one from the Materials Project"}, "ground_state": {"method": "r²SCAN+U", "program": "dft", "energy_above_hull_meV_per_atom": 0, "magnetic_order": "ferromagnetic"}, "notes_on_the_results": {"notes": ["None of the figures below is given as a value, since r²SCAN loses the gap that the crystal has in its ground state.", "Spin–orbit coupling is added to the collinear state by second variation. In r²SCAN the spin moments within atomic spheres are Cr 2.42, Mo 0.62 μB. This calculation leaves out the U, so its moments and gap differ from the ground state's. The net spin moment gives μ₀M = 0.73 T. The magnetic atoms are taken to be those of Cr and Mo.", "The easiest direction comes out as b. Spins along c cost 0.100 meV per magnetic atom more, and along a, the hardest, 0.111. The barrier between the first two is K = 0.50 MJ/m³, to within about 0.01 from the k-points and their smearing.", "Orbital moments within atomic spheres, in second variation, with the spins along b and then along c, and positive where parallel to the atom's spin: Cr −0.031 and −0.029; Mo −0.041 and −0.038; O2 −0.003 and −0.002 μB.", "The remaining notes are on the crystal's structure and ground state.", "A U works against bonds between atoms of Mo or W, and favours moments in their place: in our tests with r²SCAN, it removed the pairs of MoO₂'s measured structure, and took the real La₂Mo₂O₇ from 9 to 67 meV per atom above the hull. Here such atoms have moments and lie near enough to bond, so those moments, the structure and any gap may be false, and the crystal may seem more stable than it is."]}, "run_times": {"this_property": ["r²SCAN single point with force-theorem magnetic anisotropy, 2 runs (6 atoms, spin-polarised): 19 s (216 k-points) and 43 s (686 k-points) on 4 vCPUs (AMD EPYC).", "r²SCAN single point with force-theorem magnetic anisotropy (6 atoms, 686 k-points, 5,488-point k-mesh for the non-self-consistent bands, spin-polarised): 42 s on 16 vCPUs (AMD EPYC).", "pymatgen, Ewald sums of magnetic dipoles: 1 s on 4 vCPUs (AMD EPYC).", "Together these used 15 vCPU-minutes."]}}